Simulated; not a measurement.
{"material": "amorphous SiO₂/largely crystalline HfO₂ with an oxide layer of 75% Rb and 25% Y", "family": "dipole layers between amorphous silica and largely crystalline hafnia", "design": {"dopant": "Rb", "codopant": "Y", "share": 25}, "added_cations_1e14_per_cm2": {"Rb": 5.44, "Y": 1.81}, "method": "Learned potentials made this structure. NEP89 quenched the two films, and PET-MAD relaxed them, and then, with every mass set to 25 u, melted the middle of the stack at 5000 K, held it at 3200 K for 4.5 ps, cooled it to 1400 K in 9 ps and then to 100 K, and relaxed it. r²SCAN at 500 eV (PAW, Γ point, dipole correction) then relaxed it for up to 12 steps, towards 0.12 eV/Å. Atoms tagged 0 stayed where the potentials put them, and those tagged 2 moved as one body. The undoped stacks' and crystalline oxides' values were calculated beforehand in the DFT code, with the same PAW files. A threshold shift is the vacuum step of a blank, which is the same stack with a layer of HfO₂, less this stack's.", "check_against_measurements": "This method missed its check: for six elements, differences between mean shifts were 0.32 V off, where 0.25 was allowed and predicting no change gives 0.44. That supports a large change's direction, and not its size. The other quantities are unchecked. No measured shift was compared for Rb. Measured with Y alone, in other stacks: −0.14 V for 0.1 nm of its oxide, and −0.22 V for 0.7 nm (Zheng et al., IEEE Transactions on Electron Devices, 2022).", "limits": "There is no silicon channel, gate metal or fixed charge, and the layer was put at the interface by hand. The potentials have no explicit long-range electrostatics. PET-MAD's energies favour large dipoles more than r²SCAN's do, so it probably exaggerates differences between layers. The slab's free faces can set its gap. The melt's height is fixed by an assumed volume for each oxide, which the added thickness mostly repeats.", "note": "This is one small glass. Its step scatters from glass to glass by 0.6 to 1.2 V, depending on the layer, so only the mean of many is a prediction. A state's shares are as the DFT code divides it among the atoms, and another division would give other shares.", "zero_of_the_shifts": "The blank only adds HfO₂ to HfO₂, which should shift nothing, yet its vacuum step lies 0.26 ± 0.05 V from that of the stack with no layer, for an unknown cause. So the zero of these shifts is unsure by about that much, and those from the blank were mostly more negative than the measured ones.", "threshold_shift_of_all_cells_V": {"mean": -1.668, "standard_error": 0.107, "cells": 122, "mean_from_the_stack_with_no_layer": -1.406}, "r2SCAN": {"vacuum_step_hafnia_less_silica_eV": 1.708, "slab_gap_eV": 2.387, "highest_filled_state_shares": {"O": 0.95, "Si": 0.0, "Hf": 0.03, "Y": 0.0, "Rb": 0.02}, "lowest_empty_state_shares": {"O": 0.68, "Si": 0.29, "Hf": 0.0, "Y": 0.0, "Rb": 0.03}, "threshold_shift_V": -3.385, "largest_force_left_eV_per_angstrom": 0.106, "dopants": {"Rb": {"effective_coordination_number": 4.55, "oxygen_bond_angstrom": 2.891, "share_of_its_oxygens_on_Si": 0.65, "share_of_its_oxygens_on_Hf": 0.39}, "Y": {"effective_coordination_number": 5.92, "oxygen_bond_angstrom": 2.288, "share_of_its_oxygens_on_Si": 0.08, "share_of_its_oxygens_on_Hf": 0.92}}, "Si_O_Si_bridges": 46, "oxygens_on_one_Si": 4, "O_O_bonds": 0}, "structure_from_the_learned_potentials": {"cell_angstrom": [10.5, 10.5, 29.0], "elements": "O O O O Si O O Si Si Si O O Si O O O O Si Si O O O O O Si Si O Si O O O O O Si Si Si O Si Si Si Si O O O O O O Si O O O O O O O O O O Si Si Si O O Si O O Si O O O Si O O O Hf O O Hf O O O Hf O O Hf O Hf Hf O O O O Hf Hf Hf O O O Hf Hf O O O O O O O Hf Hf Hf Hf O O Hf Hf O O O O Hf O O Hf Hf O Hf O Hf O O O Hf O O O O O O Hf O O O O O O Y O O O Rb Rb Rb O O Rb Rb Rb Y", "tags": "01001011111001110110111010011010100000000111001001101010000100000110111021211212122221222112111221122222221111111222111112112112121212122222121111111111111111", "positions_angstrom": [[6.782, 2.084, 7.248], [9.309, 8.308, 10.364], [2.41, 1.189, 8.045], [6.141, 0.869, 5.008], [9.663, 5.392, 11.608], [6.708, 7.78, 6.276], [5.553, 7.606, 11.688], [0.072, 1.912, 10.708], [10.333, 4.645, 9.458], [6.458, 8.977, 11.48], [3.35, 4.214, 12.561], [4.824, 8.987, 5.129], [7.979, 6.825, 6.694], [5.053, 2.325, 11.768], [4.682, 6.244, 9.547], [8.936, 4.544, 10.385], [10.348, 5.186, 7.93], [2.435, 0.432, 9.484], [8.02, 7.861, 9.486], [9.706, 1.882, 7.65], [1.43, 1.009, 10.623], [7.776, 8.915, 12.424], [7.266, 6.506, 10.003], [5.014, 4.557, 7.445], [5.199, 1.021, 10.854], [10.426, 5.354, 6.314], [1.465, 5.712, 5.863], [9.719, 3.122, 13.569], [2.108, 9.37, 9.117], [2.702, 5.34, 8.14], [0.482, 3.187, 9.758], [10.083, 3.88, 5.758], [10.123, 2.149, 12.237], [9.359, 0.531, 8.485], [7.016, 2.098, 5.635], [4.957, 0.007, 5.736], [5.346, 5.989, 5.186], [6.513, 0.741, 8.105], [1.21, 9.049, 7.768], [5.143, 7.518, 5.796], [9.977, 2.309, 6.104], [6.855, 8.961, 9.901], [10.496, 8.751, 12.834], [10.067, 4.596, 12.929], [9.336, 6.486, 5.819], [7.905, 10.429, 8.123], [3.83, 0.43, 10.26], [2.366, 6.455, 7.013], [0.948, 1.643, 5.769], [5.705, 10.34, 11.88], [6.173, 1.23, 9.602], [7.331, 5.355, 6.884], [8.908, 6.659, 12.252], [8.602, 1.874, 5.295], [4.032, 3.762, 9.891], [1.222, 7.476, 7.559], [6.362, 3.542, 5.235], [3.753, 7.246, 6.659], [2.174, 0.802, 6.449], [5.829, 6.291, 10.692], [5.979, 4.816, 6.165], [10.334, 9.829, 8.044], [5.356, 10.391, 7.334], [4.13, 4.898, 8.761], [1.809, 9.721, 6.421], [0.443, 5.74, 10.578], [4.436, 3.841, 11.522], [3.577, 0.885, 5.629], [9.42, 0.985, 10.027], [5.73, 4.932, 11.552], [9.271, 8.261, 12.019], [8.545, 7.534, 8.014], [7.666, 5.627, 22.165], [9.414, 4.261, 20.119], [2.414, 6.746, 22.462], [2.385, 6.963, 20.25], [0.33, 1.975, 18.264], [9.416, 1.494, 22.463], [9.414, 6.942, 20.264], [7.664, 8.153, 21.973], [7.639, 4.499, 18.387], [4.164, 4.162, 23.562], [4.156, 2.906, 21.979], [5.914, 8.119, 23.925], [2.414, 1.497, 22.463], [0.625, 6.964, 18.214], [5.916, 6.745, 22.457], [4.163, 9.412, 23.56], [2.417, 5.312, 23.992], [2.11, 4.934, 16.485], [9.46, 9.463, 20.211], [0.661, 8.152, 21.976], [7.805, 8.214, 19.785], [0.881, 3.369, 16.598], [4.191, 3.186, 19.85], [5.917, 5.311, 23.986], [0.662, 2.903, 21.981], [2.168, 1.859, 16.422], [5.984, 0.812, 18.219], [5.915, 1.495, 22.462], [9.415, 2.867, 23.934], [2.412, 8.119, 23.931], [5.914, 0.059, 23.988], [2.415, 0.061, 23.99], [4.164, 0.38, 22.17], [7.664, 2.903, 21.978], [6.179, 5.075, 16.441], [9.427, 5.579, 18.515], [7.647, 3.18, 19.93], [0.69, 3.119, 19.946], [4.042, 8.302, 19.745], [2.366, 9.448, 19.804], [4.684, 9.786, 18.546], [0.664, 9.408, 23.561], [7.665, 9.407, 23.559], [9.415, 0.058, 23.99], [6.285, 1.455, 16.368], [0.392, 9.813, 18.133], [5.9, 4.363, 20.066], [9.373, 0.448, 18.838], [5.937, 7.333, 20.2], [7.665, 0.378, 22.172], [2.455, 5.637, 18.475], [5.884, 5.684, 18.324], [9.414, 8.116, 23.928], [0.671, 8.361, 19.707], [2.465, 4.286, 20.079], [7.666, 4.161, 23.558], [6.023, 1.73, 20.248], [9.413, 5.31, 23.988], [4.263, 1.911, 18.324], [0.665, 4.16, 23.565], [2.341, 1.764, 20.272], [5.913, 2.87, 23.93], [7.555, 9.883, 18.579], [0.665, 0.376, 22.17], [0.666, 5.625, 22.172], [2.413, 2.87, 23.935], [9.416, 6.744, 22.459], [4.156, 8.155, 21.976], [9.427, 1.717, 20.414], [4.163, 5.629, 22.171], [9.52, 4.565, 16.592], [0.711, 4.459, 18.443], [8.231, 3.022, 14.147], [2.386, 0.643, 18.287], [4.181, 4.525, 18.266], [7.918, 1.954, 18.287], [4.097, 7.012, 18.214], [6.779, 6.076, 14.104], [4.229, 3.398, 15.638], [0.546, 6.976, 15.393], [0.288, 2.789, 14.702], [7.787, 6.984, 18.208], [7.95, 0.25, 14.583], [2.334, 1.4, 13.594], [2.365, 7.459, 11.429], [7.617, 3.396, 16.428]]}, "structure_after_r2SCAN": {"cell_angstrom": [10.5, 10.5, 29.0], "elements": "O O O O Si O O Si Si Si O O Si O O O O Si Si O O O O O Si Si O Si O O O O O Si Si Si O Si Si Si Si O O O O O O Si O O O O O O O O O O Si Si Si O O Si O O Si O O O Si O O O Hf O O Hf O O O Hf O O Hf O Hf Hf O O O O Hf Hf Hf O O O Hf Hf O O O O O O O Hf Hf Hf Hf O O Hf Hf O O O O Hf O O Hf Hf O Hf O Hf O O O Hf O O O O O O Hf O O O O O O Y O O O Rb Rb Rb O O Rb Rb Rb Y", "tags": "01001011111001110110111010011010100000000111001001101010000100000110111021211212122221222112111221122222221111111222111112112112121212122222121111111111111111", "positions_angstrom": [[6.782, 2.084, 7.248], [9.413, 8.219, 10.331], [2.41, 1.189, 8.045], [6.141, 0.869, 5.008], [10.04, 5.386, 11.671], [6.708, 7.78, 6.276], [5.656, 7.527, 11.704], [0.194, 1.903, 10.631], [10.484, 4.649, 9.463], [6.563, 8.903, 11.509], [3.302, 4.332, 12.381], [4.824, 8.987, 5.129], [7.979, 6.825, 6.694], [4.964, 2.256, 11.751], [4.744, 6.213, 9.546], [9.174, 4.596, 10.495], [10.348, 5.186, 7.93], [2.513, 0.379, 9.455], [8.086, 7.782, 9.522], [9.706, 1.882, 7.65], [1.527, 0.976, 10.566], [7.913, 8.813, 12.407], [7.351, 6.421, 10.038], [5.014, 4.557, 7.445], [5.235, 0.953, 10.861], [10.426, 5.354, 6.314], [1.465, 5.712, 5.863], [10.108, 3.084, 13.525], [2.155, 9.333, 9.074], [2.702, 5.34, 8.14], [0.581, 3.152, 9.636], [10.083, 3.88, 5.758], [10.323, 2.164, 12.144], [9.359, 0.531, 8.485], [7.016, 2.098, 5.635], [4.957, 0.007, 5.736], [5.346, 5.989, 5.186], [6.513, 0.741, 8.105], [1.21, 9.049, 7.768], [5.143, 7.518, 5.796], [9.977, 2.309, 6.104], [6.945, 8.895, 9.923], [10.658, 8.966, 12.682], [10.553, 4.569, 12.936], [9.336, 6.486, 5.819], [7.905, 10.429, 8.123], [3.917, 0.299, 10.204], [2.366, 6.455, 7.013], [0.948, 1.643, 5.769], [5.778, 10.266, 11.852], [6.199, 1.225, 9.605], [7.331, 5.355, 6.884], [9.334, 6.668, 12.34], [8.602, 1.874, 5.295], [4.065, 3.701, 9.816], [1.222, 7.476, 7.559], [6.362, 3.542, 5.235], [3.753, 7.246, 6.659], [2.174, 0.802, 6.449], [5.898, 6.21, 10.706], [5.979, 4.816, 6.165], [10.334, 9.829, 8.044], [5.356, 10.391, 7.334], [4.13, 4.898, 8.761], [1.809, 9.721, 6.421], [0.732, 5.707, 10.522], [4.424, 3.805, 11.461], [3.577, 0.885, 5.629], [9.488, 0.99, 10.012], [5.785, 4.814, 11.493], [9.455, 8.278, 11.985], [8.545, 7.534, 8.014], [8.426, 5.242, 21.96], [10.163, 3.895, 19.942], [3.175, 6.362, 22.256], [3.132, 6.599, 20.038], [1.084, 1.622, 18.056], [10.177, 1.11, 22.258], [10.171, 6.588, 20.06], [8.424, 7.769, 21.768], [8.369, 4.19, 18.255], [4.925, 3.778, 23.356], [4.916, 2.521, 21.773], [6.675, 7.734, 23.719], [3.174, 1.113, 22.258], [1.379, 6.604, 18.013], [6.677, 6.36, 22.251], [4.924, 9.027, 23.354], [3.178, 4.928, 23.786], [2.807, 4.551, 16.266], [10.227, 9.104, 20.006], [1.422, 7.768, 21.77], [8.561, 7.867, 19.582], [1.536, 3.039, 16.423], [4.907, 2.777, 19.649], [6.678, 4.926, 23.78], [1.423, 2.519, 21.775], [2.769, 1.484, 16.099], [6.738, 0.445, 18.033], [6.676, 1.111, 22.256], [10.176, 2.483, 23.728], [3.172, 7.735, 23.726], [6.675, -0.325, 23.783], [3.176, -0.323, 23.784], [4.924, -0.004, 21.964], [8.424, 2.518, 21.772], [6.852, 4.761, 16.323], [10.166, 5.242, 18.373], [8.397, 2.813, 19.747], [1.434, 2.751, 19.763], [4.797, 7.932, 19.551], [3.131, 9.083, 19.516], [5.538, 9.364, 18.374], [1.425, 9.024, 23.355], [8.426, 9.023, 23.353], [10.176, -0.327, 23.784], [7.04, 1.123, 16.188], [1.122, 9.453, 17.901], [6.618, 3.962, 19.894], [10.118, 0.086, 18.643], [6.699, 6.906, 19.963], [8.426, -0.006, 21.966], [3.191, 5.264, 18.303], [6.586, 5.33, 18.238], [10.174, 7.732, 23.722], [1.433, 7.999, 19.505], [3.199, 3.916, 19.895], [8.427, 3.777, 23.353], [6.775, 1.344, 20.017], [10.174, 4.926, 23.782], [4.975, 1.506, 18.091], [1.426, 3.775, 23.359], [3.089, 1.389, 20.047], [6.674, 2.486, 23.724], [8.325, 9.536, 18.375], [1.426, -0.008, 21.965], [1.427, 5.241, 21.966], [3.174, 2.485, 23.73], [10.177, 6.36, 22.253], [4.917, 7.771, 21.77], [10.188, 1.351, 20.206], [4.924, 5.244, 21.965], [10.23, 4.283, 16.419], [1.443, 4.1, 18.256], [8.606, 3.068, 14.025], [3.073, 0.297, 18.052], [4.907, 4.146, 18.093], [8.686, 1.617, 18.083], [4.826, 6.645, 18.009], [7.073, 5.957, 14.111], [4.934, 2.938, 15.466], [1.123, 6.536, 15.293], [0.648, 2.488, 14.575], [8.577, 6.666, 18.0], [8.927, 0.03, 14.612], [2.497, 0.887, 13.504], [2.581, 7.429, 11.529], [8.279, 3.133, 16.3]]}, "run_times": ["melt and quench of 2 cells with the learned potential PET-MAD, 64 runs (158 atoms): 3,027 to 5,849 s each on 4 vCPUs (AMD EPYC).", "r²SCAN relaxation, 123 runs (158 atoms): 144 to 1,060 s each on 16 vCPUs (AMD EPYC, Intel Xeon).", "HSE06 single point, 4 runs (158 atoms): 428 to 952 s each on 16 vCPUs (AMD EPYC, Intel Xeon)."]}